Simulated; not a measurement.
{"material": "amorphous Co₇₆Cr₁₂P₁₂", "nominal_atomic_percent": {"Co": 76.0, "Cr": 12.0, "P": 12.0}, "how_its_cells_were_made": "The learned potential PET-OMat-S 1.0 cooled 4 melts of about 100 atoms (starting temperature 1600 to 1800 K) at 18 to 160 K/ps, with its pressure corrected to DFT's, to 45% of their starting temperature, and then to 300 K in a few ps. VASP, in r²SCAN at one k-point, with collinear spin from a ferromagnetic start, then relaxed each glass's atoms and volume at 0 K. So fast a quench leaves more disorder than a real glass has, and the composition may really crystallise or unmix.", "cell": "Number 2 of 4. One cell's values scatter about the glass's.", "atoms_in_the_cell": {"Co": 76, "Cr": 12, "P": 12}, "structure": {"method": "A learned potential's quench, relaxed in r²SCAN by VASP.", "cubic_cell_side_angstrom": 10.399, "positions_angstrom": {"Co": [[9.34, 6.57, 8.05], [2.98, 0.53, 2.01], [1.18, 0.3, 6.23], [3.69, 3.82, 7.76], [8.96, 1.1, 3.58], [6.84, 3.13, 6.09], [0.4, 2.08, 4.6], [8.04, 8.39, 7.22], [8.7, 3.6, 4.56], [1.26, 9.94, 0.67], [0.84, 6.17, 4.55], [2.17, 2.69, 6.13], [8.81, 5.63, 3.3], [3.59, 0.65, 6.03], [1.61, 7.87, 2.65], [5.05, 4.91, 6.02], [1.05, 5.25, 7.21], [7.03, 0.05, 4.42], [6.97, 5.18, 4.72], [0.4, 6.05, 1.78], [2.86, 8.64, 6.54], [2.08, 4.11, 1.13], [8.0, 2.15, 7.97], [7.32, 9.33, 0.71], [5.42, 8.02, 7.37], [8.95, 4.3, 6.91], [0.13, 8.11, 6.68], [2.58, 1.52, 8.18], [7.88, 0.22, 9.23], [2.09, 1.82, 0.17], [4.06, 6.96, 2.83], [2.65, 5.56, 9.35], [0.08, 2.35, 7.13], [5.62, 3.47, 9.84], [9.57, 9.04, 9.57], [7.88, 7.32, 1.63], [8.3, 9.36, 2.87], [7.06, 0.01, 6.94], [6.29, 6.2, 2.81], [4.34, 2.88, 5.25], [3.5, 6.32, 7.05], [2.81, 2.91, 3.4], [0.38, 10.1, 3.06], [2.22, 0.72, 4.17], [0.22, 5.27, 9.75], [4.77, 4.48, 3.53], [7.43, 7.89, 4.87], [5.26, 1.68, 7.87], [4.43, 2.49, 1.66], [2.48, 5.32, 3.03], [6.55, 2.57, 3.84], [5.27, 9.32, 5.46], [9.99, 8.48, 1.44], [8.05, 2.52, 0.04], [5.41, 7.72, 0.67], [5.11, 0.01, 1.15], [9.1, 6.35, 5.64], [4.45, 5.16, 1.04], [0.9, 1.84, 2.25], [1.27, 7.62, 10.22], [8.66, 5.0, 1.07], [0.39, 4.04, 3.07], [1.21, 8.79, 4.78], [7.29, 7.5, 9.37], [1.49, 3.47, 8.87], [3.46, 9.16, 3.84], [9.18, 9.55, 5.19], [2.81, 4.77, 5.3], [5.15, 7.01, 4.98], [9.72, 7.76, 3.69], [6.96, 1.08, 2.07], [4.72, 0.87, 3.62], [8.64, 1.57, 5.77], [3.38, 0.01, 10.01], [8.76, 2.92, 2.32], [3.35, 8.71, 1.3]], "Cr": [[9.31, 0.58, 1.1], [7.0, 6.13, 7.05], [9.56, 10.37, 7.48], [5.74, 9.59, 9.21], [10.36, 1.19, 9.39], [10.34, 3.28, 0.67], [1.46, 9.58, 8.51], [7.82, 4.89, 9.15], [6.6, 3.8, 1.75], [5.2, 5.92, 8.92], [5.84, 8.82, 2.92], [3.62, 7.98, 9.22]], "P": [[2.85, 7.1, 4.84], [6.54, 5.78, 0.5], [2.73, 6.52, 0.99], [3.9, 10.01, 7.9], [1.64, 7.21, 8.06], [9.61, 3.44, 8.88], [5.74, 1.26, 5.67], [6.01, 3.97, 7.82], [3.5, 3.48, 9.98], [9.35, 6.91, 10.34], [0.32, 4.18, 5.43], [6.13, 1.4, 10.17]]}}, "density": {"method": "The volume that VASP's r²SCAN gave after the learned potential's quench.", "known_error": "Against 31 measured amorphous metals it was 3% high on average, and its root-mean-square error in a change was 9%.", "g_per_cm3": 8.08}}